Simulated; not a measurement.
{"formula": "Sr2Cu2O5", "space_group": "Pbam", "property": "vacancy", "of": {"defect": "Sr vacancy", "charge": 0}, "method": {"name": "r²SCAN supercell, relaxed in a fixed cell", "program": "dft", "known_error": "In 25 pure metals the vacancy's energy was 0.3 eV from the measured one on average and up to 1.1 eV off; no alloy or metallic compound was checked, and of magnetic compounds only two oxides, whose O vacancies were 0.3 and 0.9 eV too high."}, "notes": ["It is in a supercell of 108 atoms that repeats every 11.0 Å.", "In the compound the chemical potential of Sr is at most its element's, and wherever it is lower, the vacancy costs less by as much."], "caution": "The crystal's structure or ground state is in some doubt; see the notes after the results.", "values": {"formation_energy_with_its_atom_put_in_its_element_eV": 9.38, "the_same_with_no_atom_moved_eV": 10.36, "element_as": "fcc Sr (space group Fm-3m, ferromagnetic in r²SCAN, unlike the real metal; the moments lower it by about 8 meV per atom)", "change_of_net_moment_muB": 0.0}, "structure": {"cell": {"a": 5.481, "b": 10.898, "c": 3.695}, "sites": [["Sr", "4g", 0.2168, 0.1348, 0], ["Cu", "4h", 0.2436, 0.3783, 0.5], ["O", "2b", 0, 0, 0.5], ["O", "4g", 0.2022, 0.4027, 0], ["O", "4h", 0.0105, 0.732, 0.5]], "relaxed_in": "r²SCAN", "starting_structure": "a calculated one from the Materials Project"}, "ground_state": {"method": "r²SCAN", "program": "dft", "energy_above_hull_meV_per_atom": 55, "magnetic_order": "none"}, "notes_on_the_results": {"notes": ["Relaxing moves the nearest atoms: 10 O by between 0.77 Å inwards and 0.28 Å outwards. That counts only the distance from the site, and the whole move is up to 1.19 Å. The distances that shorten by 0.4 Å or more, to under 3.6 Å, are 1 O–O from 2.63 to 1.42 Å, 1 Cu–O from 4.13 to 3.13 Å, 1 Cu–O from 4.06 to 3.55 Å, 1 O–O from 3.70 to 2.96 Å and 1 O–O from 4.17 to 3.51 Å.", "A learned potential (PET-OMat) gave DFT its first guess. It also pushed the atoms around this vacancy to look for other minima, and the lowest that it reached in that way led DFT to the form that counts. Such a search can miss a still lower one. Also relaxed: the same site from its first guess, 0.08 eV higher (its largest move is O's 0.28 Å).", "The remaining notes are on the crystal's structure and ground state.", "Learned potentials relaxed some other structures of this formula and put them higher, and DFT didn't calculate them, so one may still be lower.", "By the formula's charges, there are holes on its Cu or its anions, which r²SCAN may spread too far. So the real crystal may have moments or a gap, as most other salts with such holes do in our calculations."]}, "run_times": {"this_property": ["The learned potential PET-OMat, relaxations of a supercell with a vacancy (107 atoms, 1 defect position): 58 s on 16 vCPUs (Intel Xeon).", "r²SCAN relaxation in a fixed cell, 4 runs (3×3×3 k-mesh): from 3.1 min (107 atoms, 5 steps) to 10 min (107 atoms, spin-polarised, 6 steps) on 16 vCPUs (AMD EPYC), summing to 24 min.", "r²SCAN single point, 9 runs: from 19 s (18 atoms, 864 k-points) to 16 min (107 atoms, 3×3×3 k-mesh, spin-polarised) on 16 vCPUs (AMD EPYC), summing to 76 min.", "r²SCAN single point (18 atoms, 162 k-points): 21 s on 4 vCPUs (AMD EPYC).", "r²SCAN single point (107 atoms, 144 k-points, spin-polarised): 16 min on 32 vCPUs (AMD EPYC).", "Together these used 35 vCPU-hours.", "Its runs, timed or not, include those on the perfect crystal, but not any shared ones behind its element's energy."]}}